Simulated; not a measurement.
{"step": "N2O* → NO* + N*", "covered_by": "(EtCp)*, 3 in the cell, or 1.9 a nm²", "abbreviations": {"EtCp": "ethylcyclopentadienyl, C7H9"}, "face": "Rh(111)", "about": "Part of a network of reactions for the thermal atomic layer deposition of Rh on itself. The slab was cut from the crystal at rev-vdW-DF2's lattice (a = 3.811 Å), and is 6.6 Å thick, with its lowest 50% of atoms held. In rev-vdW-DF2's tests of this slab with Cl, CO and an adatom, a finer k-mesh than the energies' moved an energy of adsorption by up to 0.01 eV (0.6%), a wider cell (where the site was the same) by 0.04 eV (2.1%), and more held layers by 0.06 eV (3.0%), where the percentages are of those energies' mean size. The clean slab has no moment in rev-vdW-DF2, but r²SCAN+rVV10 has a magnetic state that is 3 meV an atom lower, which isn't used.", "method": "Plane-wave PAW DFT in our DFT code. rev-vdW-DF2 made the structures and vibrations, from starts that learned potentials proposed, and r²SCAN+rVV10, optB88-vdW and RPBE are single points on those structures. optB88-vdW is close kin to rev-vdW-DF2, so their agreement shows little. RPBE has no dispersion, so it binds large fragments too weakly, to the slab and to each other. A star marks what is adsorbed. Energies are electronic, with no zero-point energy unless they say so. PET-MAD ran with D3 dispersion. The slab is Rh100, with its lowest 50 atoms held, in a cell of 1.57 nm² by 25 Å, with a dipole correction. Its k-mesh is 2×2 shifted for structures and 3×3 for energies, which are extrapolated from a Gaussian smearing of 0.2 eV. Each energy had a search for lower electronic states. rev-vdW-DF2's also tested for a magnet, and the other methods have spin only where it found one. In a bond or a structure the slab's atoms are marked (s) and the layer's (l), and z is from the slab's highest atom under the layer alone. Atoms count as bonded within 1.22 times the sum of their covalent radii plus 0.1 Å, and hollows of different stacking aren't told apart. Wavenumbers are with the slab held still, so by the reduced mass the stretch of a bond to one of its atoms is too low, by up to about half where that atom is much the lighter. The layer is held still too, so the stretch of a heavy atom's bond to one of its light atoms can be several times too low. The layer's copies are spectators, and whatever the equation names is added to them. Every structure has that same count, which stay whole on the slab but are arranged anew, and its energy is taken against the layer alone, as its own search arranged it, which needn't be the lowest way. What is added can squeeze the spectators into the rest of a small cell, which can cost more than on a wide face at this coverage. Only a metal atom that is added, bare or in a complex, may bond to spectators, and not if one of its ligands is their like. Any other bond to one counts as another species, and so as another step. Whether such a layer would form, or last at a process's temperature, isn't tested here. Each reactant and product is at its lowest found, in a cell of its own with the whole layer. But N2O* was sought by landing the free molecule, so a lower form may lie behind a barrier. A path may pass through such a form, and the values still count from the given one.", "the_layer_alone_in_rev-vdW-DF2": {"copies_by_their_bonds": {"C to 1 Rh (×5)": 3}}, "search": "The learned potential PET-MAD began 18 scans and 40 guesses with the bonds half made, tried tops in 112 further arrangements of the spectators, and refined the lowest. DFT tried 3 of its lowest paths, and a lower one may exist. Moves between sites, of the spectators too, are taken to be faster than the step.", "known_errors": ["Against 15 barriers of small molecules on Ru, Rh, Ir and NiAl, derived from measurements (three are those of functionals that match molecular beams, one of them RPBE), the mean absolute error was 0.41 eV (46% of the mean size) in rev-vdW-DF2, 0.50 (55%) in r²SCAN+rVV10, 0.35 (39%) in optB88-vdW and 0.16 (18%) in RPBE. On average rev-vdW-DF2 put the 7 from the gas 0.56 eV (77%) too low, the 5 splittings on the surface 0.29 eV (31%) too low and the 3 recombinations 0.28 eV (22%) too high. In rev-vdW-DF2, 29 differences between them of over 0.2 eV (0.87 on average) were 58% off, and 86% had the right sign. So rev-vdW-DF2 missed our pass mark (0.2 eV and 25%, with differences under 50% off and 85% right in sign). RPBE met it. Trends between faces are barely tested. No measured case had a halogen, a precursor or a large ligand, or was on Mo or a silicide.", "That check is of clean faces. Among spectators only two values were checked, water's binding among O on Ru and CO's barrier to burning among O on Rh (with 0.44 of a layer, against the measured 0.5), and the mean absolute error was 0.18 eV (20% of the mean size) in rev-vdW-DF2, 0.33 (37%) in r²SCAN+rVV10, 0.18 (21%) in optB88-vdW and 0.27 (30%) in RPBE. These are too few for a pass.", "A lower arrangement may exist. A fragment that is no step's reactant has seldom had such a start.", "Of 161 random states and tops on covered faces, a search twice as long from another seed found one lower by over 0.1 eV for 29 (18%), by 1.12 eV at most, and only a higher one for 25. It found one for 1 of the 2 that had none.", "In 14 random cases with no spin in the narrower cells, VASP's r²SCAN+rVV10 gave the saddles' heights over their two ends within 0.008 eV of this program's on average (1.0% of their mean size), and 0.04 eV at worst."], "outcome": "The top is a saddle that was converged on DFT's forces, with a negative curvature along its mode. DFT relaxations from its two sides gave the structures before and after it. Those could stop at 0.05 eV/Å, so either may be a shelf and no true minimum.", "top_above_the_reactants_eV": {"covered": {"rev-vdW-DF2": 0.46, "r²SCAN+rVV10": 0.6, "optB88-vdW": 0.53, "RPBE": 0.18, "range": "0.42 eV, 95% of their mean size (0.14 eV without RPBE)"}, "clean": {"rev-vdW-DF2": 0.2, "r²SCAN+rVV10": 0.16, "optB88-vdW": 0.19, "RPBE": 0.37}}, "top_above_the_free_molecule_eV": {"covered": {"rev-vdW-DF2": -0.38, "r²SCAN+rVV10": -0.46, "optB88-vdW": -0.41, "RPBE": 0.44, "range": "0.90 eV, 213% of their mean size (0.08 eV without RPBE)", "signs": "differ, but only by RPBE's"}, "clean": {"rev-vdW-DF2": -0.4, "r²SCAN+rVV10": -0.63, "optB88-vdW": -0.38, "RPBE": 0.59}}, "top_above_the_products_eV": {"covered": {"rev-vdW-DF2": 2.21, "r²SCAN+rVV10": 2.44, "optB88-vdW": 2.14, "RPBE": 1.84, "range": "0.60 eV, 28% of their mean size (0.30 eV without RPBE)"}, "clean": {"rev-vdW-DF2": 2.1, "r²SCAN+rVV10": 2.21, "optB88-vdW": 2.06, "RPBE": 2.11}}, "reaction_energy_eV": {"covered": {"rev-vdW-DF2": -1.74, "r²SCAN+rVV10": -1.83, "optB88-vdW": -1.61, "RPBE": -1.66, "range": "0.22 eV, 13% of their mean size (0.22 eV without RPBE)", "signs": "agree"}, "clean": {"rev-vdW-DF2": -1.91, "r²SCAN+rVV10": -2.05, "optB88-vdW": -1.86, "RPBE": -1.74}}, "rise_of_the_top_from_the_clean_face_eV": {"rev-vdW-DF2": 0.02, "r²SCAN+rVV10": 0.18, "optB88-vdW": -0.03, "RPBE": -0.15, "range": "0.33 eV, of values near zero (0.21 eV without RPBE)", "signs": "differ, but only by RPBE's"}, "entrance": "PET-MAD pressed the molecule through the layer onto the slab and lifted it off in several ways, and DFT relaxed only the highest point of the lowest one or two, with the height of its centre held and springs that keep its bonds from stretching far, which can raise it. A point whose layer then moved by over 0.8 Å is passed over, so the easiest way in may be lower. It lay 4.2 Å from the slab, and at -0.13 eV against the free molecule in rev-vdW-DF2. So no clear barrier over the gas was seen, but the potential may hide one further in. The layer moved by up to 0.3 Å in that relaxation, so a point further in may lie higher.", "rates": {"about": "By transition-state theory, at kT/h over the highest in free energy of the top and the two sides, with no tunnelling, diffusion or count of equivalent paths. Where two fragments meet, a constant is per site, and is to be multiplied by both coverages. The adsorbate's atoms vibrate harmonically on a rigid slab, with imaginary modes and those under 50 cm⁻¹ raised to that, which understates the entropy of what is loosely bound. They leave out the layer's own vibrations and the entropy of its arrangements.", "°C": [200, 300, 400], "forward": {"rev-vdW-DF2_zero_point_change_to_the_top_eV": -0.03, "rev-vdW-DF2_prefactor_over_the_top_at_300_°C_per_s": "6.7e+12", "log10_rate_constant_per_s": {"rev-vdW-DF2": [8.1, 9.0, 9.6], "r²SCAN+rVV10": [6.7, 7.8, 8.6], "optB88-vdW": [7.5, 8.4, 9.1], "RPBE": [11.2, 11.5, 11.7], "range": [4.5, 3.7, 3.1], "range_without_RPBE": [1.4, 1.2, 1.0]}}, "backward": {"rev-vdW-DF2_zero_point_change_to_the_top_eV": -0.03, "rev-vdW-DF2_prefactor_over_the_top_at_300_°C_per_s": "2.2e+13", "log10_rate_constant_per_s": {"rev-vdW-DF2": [-9.9, -5.8, -2.9], "r²SCAN+rVV10": [-12.3, -7.8, -4.6], "optB88-vdW": [-9.2, -5.2, -2.4], "RPBE": [-6.0, -2.5, -0.1], "range": [6.3, 5.3, 4.5], "range_without_RPBE": [3.1, 2.6, 2.2]}}, "from_the_gas": {"about": "Of an ideal gas that is trapped at every collision, and then either leaves or takes this step, on 15 sites a nm². It assumes a free way to where the path begins, which may be a ready hole in the layer, so the real chance may be orders of magnitude lower.", "collisions_per_site_and_s_at_10_Pa": [12000.0, 11000.0, 10000.0], "log10_chance_per_collision_if_the_way_in_is_free": {"rev-vdW-DF2": [-0.1, -0.2, -0.5], "r²SCAN+rVV10": [0.0, -0.1, -0.2], "optB88-vdW": [0.0, -0.1, -0.3], "RPBE": [-7.9, -7.1, -6.4], "range": [7.9, 7.0, 6.2], "range_without_RPBE": [0.1, 0.1, 0.3]}}}, "in_rev-vdW-DF2": {"apart": {"N2O*": "N to 1 Rh; O to 1 Rh", "N*": "N to 3 Rh", "NO*": "N to 3 Rh"}, "along_the_path": {"before": {"eV_against_the_top_on_the_structures_mesh": -0.2, "parting_N1–N2_Å": 1.36, "bonded": "N to 3 Rh"}, "top": {"eV_against_the_top_on_the_structures_mesh": 0.0, "parting_N1–N2_Å": 1.76, "bonded": "N to 3 Rh; N to 1 Rh"}, "after": {"eV_against_the_top_on_the_structures_mesh": -1.82, "parting_N1–N2_Å": 2.94, "bonded": "N to 3 Rh (×2)"}}, "at_the_top": {"bonds_to_the_slab_Å": {"N1–Rh(s)": [1.93, 1.93, 2.0], "N2–Rh(s)": [2.41]}, "own_bonds_Å": {"N1–N2": 1.76, "N2–O3": 1.19}, "bader_charge_e": -0.82, "bader_charges_e": {"N1": -0.63, "N2": 0.28, "O3": -0.46}, "work_function_eV": {"the_layer_alone": 3.77, "with_it": 3.97}, "wavenumbers_cm-1": "65i 86 129 265 373 376 452 617 1524", "to_the_nearest_spectators_Å": ["O3–H(l) 2.44", "N2–H(l) 2.48", "N1–H(l) 3.12"], "structure_Å": "N1 0.00 0.00 0.97; N2 0.04 1.21 2.25; O3 -0.98 1.31 2.84; Rh(s) -1.38 -0.72 -0.16; Rh(s) 1.39 -0.69 -0.17; Rh(s) -0.01 1.67 -0.11; H(l) -3.21 0.49 2.28; H(l) 2.05 2.67 2.31; H(l) 1.66 -2.27 2.34"}}, "notes": ["Some of the clean face's values are from a cell of another width.", "In RPBE the reactant lies above the free molecule at this structure, so barriers and rates from that state mean little there."], "run_times": ["a search for a fragment's layers with the learned potential PET-MAD (196 atoms): 5,414 s on 16 vCPUs (AMD EPYC).", "anneals by molecular dynamics, and relaxations with a learned potential, and not DFT (148 atoms): 151 s on one shared H100.", "relaxations with a learned potential, and not DFT (148 atoms): 2 s on one shared H100.", "rev-vdW-DF2 relaxation of a slab in our DFT code, 5 runs (148 atoms): 280 to 813 s each on 16 vCPUs (AMD EPYC).", "rev-vdW-DF2 single point on a slab in our DFT code, with a search for lower electronic states, 4 runs (148 to 151 atoms): 108 to 1,848 s each on 16 vCPUs (AMD EPYC, Intel Xeon).", "a search for a fragment's poses with the learned potential PET-MAD (103 atoms): 685 s on 16 vCPUs (AMD EPYC).", "a search for a step's saddles with the learned potential PET-MAD, 2 runs (103 to 151 atoms): 1,071 to 1,507 s each on 16 vCPUs (AMD EPYC).", "a search for a fragment's poses among spectators with the learned potential PET-MAD (151 atoms): 887 s on 16 vCPUs (Intel Xeon).", "rev-vdW-DF2 search for a saddle and its ends in our DFT code, with the learned potential PET-MAD choosing the steps (151 atoms): 2,825 s on 16 vCPUs (Intel Xeon).", "r²SCAN+rVV10 single point on a slab in our DFT code, with a search for lower electronic states, 2 runs (148 to 151 atoms): 562 to 590 s each on 16 vCPUs (AMD EPYC).", "optB88-vdW single point on a slab in our DFT code, with a search for lower electronic states, 2 runs (148 to 151 atoms): 133 to 185 s each on 16 vCPUs (AMD EPYC).", "RPBE single point on a slab in our DFT code, with a search for lower electronic states, 2 runs (148 to 151 atoms): 149 to 182 s each on 16 vCPUs (AMD EPYC, Intel Xeon).", "rev-vdW-DF2 force constants of an adsorbate by finite differences in our DFT code (151 atoms): 937 s on 16 vCPUs (Intel Xeon)."]}